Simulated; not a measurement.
{"formula": "ZnMnF4", "space_group": "P2_1/c", "property": "magnetocrystalline anisotropy and orbital moments", "method": {"name": "r²SCAN with spin–orbit coupling, in the projected form, by second variation, without the spins' canting", "program": "dft", "known_error": "On insulators with first-row d³ or high-spin d⁵ ions in our tests, it missed the measured anisotropy by up to 0.35 meV per magnetic atom. On eight of those in the DFT code, second variation missed by up to 0.13 meV, which was half of that crystal's measured value, and gave the wrong sign for one with a tiny anisotropy. r²SCAN has no unique form for spins that can tilt. On 60 random magnets with small cells, in the DFT code but with older PAW data and coarser k-meshes, the spin–orbit part in its multicollinear form, which we trust less, differed from the projected form's by a median of 21%, and had the other sign for 6."}, "notes": ["In the calculated order, spins are opposed in all of the Mn–Mn pairs at 3.75 Å and in none at 4.82 Å. The real crystal's pattern can be another.", "Spin–orbit coupling is added to the collinear state by second variation. In r²SCAN the spin moments within atomic spheres are Mn ±4.23 μB. This calculation leaves out the U, so its moments and gap differ from the ground state's. Without spin–orbit coupling, and on a rough k-mesh, the gap is about 2.6 eV.", "The anisotropy is for 0 K, and includes the dipolar energy.", "The remaining notes are on the crystal's structure and ground state.", "In our tests on five chlorides and bromides, the gap in r²SCAN with a U was up to 1.5 eV too narrow. We have tested no fluoride, whose gap may be several eV too narrow.", "r²SCAN+U can choose the wrong magnetic order, or give one to a crystal that really has none."], "caution": "Some of these results are doubtful; see the notes after them.", "structure": {"cell": {"a": 5.746, "b": 4.818, "c": 5.751, "beta": 111.73}, "sites": [["Zn", "2a", 0, 0, 0], ["Mn", "2d", 0.5, 0, 0.5], ["F", "4e", 0.1423, 0.2031, 0.3387], ["F", "4e", 0.3416, 0.6808, 0.6387]], "relaxed_in": "r²SCAN+U (U = 1.7 eV on Mn)", "starting_structure": "a calculated one from the Alexandria database"}, "values": {"anisotropy_constant_MJ_per_m3": 0.077, "anisotropy_energy_meV_per_magnetic_atom": 0.036, "easy_axis": "[1 0 0.46]", "hard_axis": "[−0.11 0 1]", "direction_is_clear_of_the_known_error": false}, "ground_state": {"method": "r²SCAN+U", "program": "dft", "energy_above_hull_meV_per_atom": 3, "magnetic_order": "antiferromagnetic"}, "notes_on_the_results": {"notes": ["The easiest direction comes out as [1 0 0.46]. Spins along b cost 0.0357 meV per magnetic atom more, and along [−0.11 0 1], the hardest, 0.0756. The barrier between the first two is K = 0.077 MJ/m³. K is less than semilocal functionals usually miss by in an insulator, so which direction is easier isn't settled.", "In meV per magnetic atom, the energy along b less that along [1 0 0.46] is made of +0.0055 from spin–orbit coupling in second variation and +0.0302 from the dipolar fields between the atoms (without a sample's shape). Half the change in each element's spin–orbit energy is Zn +0.0015, Mn +0.0044, F −0.0003. That splits what two elements cause together equally between them, and would add up to the first part if second order were exact.", "Orbital moments projected on orthogonalised (Löwdin) atomic orbitals are all under 0.002 μB.", "The dipolar part is summed over the spin density of the run without spin–orbit coupling. It leaves out each atom's field on itself, taking an atom to be all the points that lie nearest to it. With touching spheres as the atoms, it would be +0.0264 meV per magnetic atom, in place of +0.0302.", "In its projected form, r²SCAN sees the spin density only along the direction that is being tested, so a tilt of the spins away from that direction has no exchange field. Symmetry lets the spins cant when they lie along some of these directions. The projected form leaves out the energy of that canting, which can exceed the whole anisotropy, and reverse its sign. Second variation in the multicollinear form, which includes canting but can also give an ion a false anisotropy, above all one of spin ½, would make the whole energy along b less that along [1 0 0.46] +0.0390 meV per magnetic atom, in place of +0.0357.", "The finest k-mesh has 256 points, with a smearing of 0.05 eV. The directions are compared by their free energies at that smearing. The PAW data and the cutoff, of 627 eV, are the defaults of the DFT code."]}, "run_times": {"this_property": ["r²SCAN single point (24 atoms, 32 k-points, spin-polarised): 17 s on 4 vCPUs (Intel Xeon).", "NumPy and SciPy, dipolar sum over the spin density: 12 s on 4 vCPUs (Intel Xeon).", "r²SCAN single point with force-theorem magnetic anisotropy, continued from the converged state, 3 runs (24 atoms, 32 k-points, spin-polarised): from 1.7 min to 6.7 min (256-point k-mesh for the non-self-consistent bands) on 4 vCPUs (Intel Xeon), summing to 13 min.", "Together these used 54 vCPU-minutes."]}}